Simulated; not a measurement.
{"capacitor": "A film of wurtzite Al₀.₆₇Sc₀.₃₃N (0001), 8 cation planes thick, at the polar bulk's lattice, between Ni(111) electrodes", "model": "It's a periodic stack at 0 K, which starts as one domain with abrupt, coherent interfaces, though the search may move their outermost anions. One slab of the electrode joins the film's top to the next image's bottom, which shorts the capacitor. The cell's area is 82.9 Å², each plane has 9 of the film's cations, and the electrodes are strained onto it. The alloy is one ordered arrangement, with the same composition in every layer, and its rarer cations in zigzag chains of neighbours across the film, so its gap can differ from a random alloy's. Unless a change is named, the film starts stoichiometric, in whole bilayers. Polarisation is counted from the flat, layered form's, so it points to the metal-polar face.", "method": "Plane-wave PAW DFT in VASP 6.6.1 at 520 eV, with 2 irreducible k-points, Gaussian smearing of 0.15 eV and collinear spin. For each face the learned potential PET-MAD proposed structures, from a basin-hopping search of the registry and the outermost atoms' places, at one orientation of the electrode. Where it found several low ones, they were ranked by three DFT steps each, in a film of 6 cation planes whose middle was held as in the bulk. The whole stack's atoms and its third cell vector were then relaxed in r²SCAN+rVV10, with PET-MAD proposing the steps. Every other method is a single point on that structure. A barrier is the distance from the Fermi level to the film's band edge, extrapolated to its outermost cations along the straight line of the electrostatic potential at its middle's atoms, whose slope is the field. In a polar (001) fluorite that line is fitted with a tail from each face, which falls to 31% a plane, so its field is the one that the middle would have without the faces' distortions. r²SCAN+rVV10's edges are those of a crystal that repeats the film's middle, on a Γ-centred mesh and without spin–orbit coupling. Each other method's edges are those, moved by its difference from r²SCAN+rVV10 in the bulk. r²SCAN+rVV10, PBEsol, LDA and RPBE, whose gaps are too small, are each self-consistent in the whole stack. The values with HSE06's edges keep r²SCAN+rVV10's potential and Fermi level in the stack. The polarisation is the Berry phase of the crystal that repeats the middle, and the displacement field adds the electrons' response to the film's field, by PBEsol's optical permittivity. A layer's offset is null where it lacks a fifth or more of the bulk's anions. A contact is a pair within 1.2 times the sum of its covalent radii, and isn't a bond where anions lie between two metals.", "known_errors": "These ideal interfaces miss our marks against measured ones, which are rough, oxidised and full of defects. Our 52 barriers with HSE06's edges are a mean of 0.6 eV (28%) off, counting three that we couldn't calculate as wholly wrong, and their changes between electrodes 0.47 eV (94%), with 71% of signs right. In GaN the Fermi level always came out too near the valence band, by up to 1.2 eV. In our own tests, HSE06 in the whole stack differed from its edges alone by a mean of 0.15 eV, and by up to 0.7 (25%). An electrode twice as thick moved two stacks' barriers by up to 0.07 eV (3%), and Quantum ESPRESSO matched VASP's PBEsol barriers to a mean of 0.01 eV (under 1%). The barriers' changes on switching also miss our mark. Eight are a mean of 0.7 eV (130%) from measured ones, which is worse than guessing no change. SrRuO₃'s screening length on BaTiO₃ is 2.1 and 3.4 times two measured ones. An electrode twice as thick moved two stacks' changes by 0.05 eV (14 and 10%). Faces of nearly the same energy can have very different barriers, and the search can miss a lower one. Between HfO₂, Hf₀.₅Zr₀.₅O₂ and ZrO₂ on one electrode, beyond the usual shift between those films, 30% of the barriers differed by over 0.25 eV (14% of their mean), and the worst by 2.5 eV, which can reverse the change on switching. So such a difference may come from the face that was found, and not from the film or electrode.", "numerical_checks": "The relaxation took 9 DFT points, and left a largest force of 0.027 eV/Å. A finer k-mesh moves PBEsol's barriers by up to 0.006 eV (0.2% of its gap), and the voltage across the film from 0.103 to 0.111 V (by 9%).", "the_film's_bulk": {"lattice": "stress-free", "atoms_in_its_cell": 12, "that_cell's_r²SCAN+rVV10_edges_A": [5.636, 5.657, 4.96], "angles_deg": [90.0, 90.0, 119.9], "gaps_eV": {"r²SCAN+rVV10": 3.28, "PBEsol": 2.8, "LDA": 2.75, "RPBE": 2.94, "TASK": 3.93, "HSE06": 4.2}, "the_polar_phase's_r²SCAN+rVV10_polarisation_across_the_film_uC_per_cm2": 106.3, "its_PBEsol_optical_permittivity": 5.7}, "the_electrodes": {"crystal": "fcc Ni", "face": "Ni(111)", "r²SCAN+rVV10_bulk_a_b_c_A": [3.469, 3.469, 3.469], "principal_strains_to_fit_the_film_percent": [0.0, -0.5], "atomic_planes": 5, "atoms_in_its_first_plane": {"Ni": 16}}, "on_switching": {"about": "The downward state is the upward one inverted. Each polarity has its own lowest interfaces, so these include any change in their bonding or registry, which a real electrode may not follow. The effective screening length is ε₀ times the barrier's change over the displacement field's, and is negative where that bonding outweighs the imperfect screening.", "either_electrode": {"electron_barrier_with_the_polarisation_pointing_away_less_towards_it_eV": {"r²SCAN+rVV10": -0.07, "PBEsol": -0.1, "LDA": -0.09, "RPBE": -0.1, "the_methods_agree_in_sign": "yes", "PBEsol_on_a_finer_k-mesh": -0.11}, "r²SCAN+rVV10_effective_screening_length_A": -0.003}}, "polarised_upwards": {"outcome": "It stays polar, with 101% of the bulk's polarisation across its middle.", "between_the_outermost_cation_planes_A": 17.41, "barriers_at_the_bottom_and_top_eV": {"HSE06's edges on r²SCAN+rVV10's line-up": {"for_electrons": [1.91, 1.98], "for_holes": [2.29, 2.23]}, "r²SCAN+rVV10": {"for_electrons": [1.58, 1.64], "for_holes": [1.72, 1.65]}, "PBEsol": {"for_electrons": [1.29, 1.39], "for_holes": [1.52, 1.42]}, "LDA": {"for_electrons": [1.26, 1.35], "for_holes": [1.5, 1.41]}, "RPBE": {"for_electrons": [1.38, 1.48], "for_holes": [1.58, 1.47]}, "PBEsol_on_a_finer_k-mesh": {"for_electrons": [1.28, 1.39], "for_holes": [1.53, 1.41]}}, "upward_field_in_the_film_MV_per_cm": {"r²SCAN+rVV10": 0.4, "PBEsol": 0.6, "LDA": 0.5, "RPBE": 0.6}, "r²SCAN+rVV10_in_the_middle": {"upward_polarisation_of_its_structure_at_no_field_uC_per_cm2": 106.9, "upward_displacement_field_uC_per_cm2": 107.1, "strain_across_the_film_percent": 0.2}, "r²SCAN+rVV10_cation_planes_from_the_bottom": {"height_A": [0.0, 2.48, 4.96, 7.45, 9.93, 12.42, 14.89, 17.41], "cations'_offset_above_their_layer's_anions_A": [0.5, 0.5, 0.5, 0.51, 0.51, 0.51, 0.5, 0.55], "that_offset_in_the_bulk_A": [0.5, 0.5, 0.5, 0.5, 0.5, 0.5, 0.5, 0.5], "states_at_the_Fermi_level_per_eV_and_cation": [0.017, 0.0028, 0.00034, 9.7e-05, 0.0003, 0.0014, 0.0092, 0.028], "cations'_mean_Bader_charge_e": [2.2, 2.23, 2.23, 2.23, 2.23, 2.23, 2.23, 2.15]}, "r²SCAN+rVV10_interfaces": {"bottom": {"outermost_cations_to_the_electrode's_first_plane_A": 2.4, "that_plane's_buckling_A": 0.43, "outermost_non-metals'_heights_beyond_those_cations_A": {"N": [0.17, 0.19, 0.37, 0.44, 0.48, 0.53, 0.71, 0.78, 0.87]}, "contacts_from_the_film_to_the_electrode": [{"pair": "N–Ni", "per_nm2": 18.1, "shortest_and_mean_A": [1.91, 2.1]}, {"pair": "Al–Ni", "per_nm2": 13.3, "shortest_and_mean_A": [2.55, 2.72]}, {"pair": "Sc–Ni", "per_nm2": 15.7, "shortest_and_mean_A": [2.57, 2.98]}], "Bader_charge_of_the_electrode's_nearer_half_e_per_nm2": 2.2, "outermost_non-metals'_mean_Bader_charges_e": {"N": -1.94}, "mean_moment_in_the_electrode's_first_plane_muB": 0.75, "search": "PET-MAD relaxed 192 structures, and DFT tried 4. In J/m² over the chosen one they had 0.00, 0.43, 0.31, 0.35 in r²SCAN+rVV10, roughly, and 0.00, 0.28, 0.29, 0.30 on PET-MAD."}, "top": {"outermost_cations_to_the_electrode's_first_plane_A": 2.33, "that_plane's_buckling_A": 0.58, "outermost_non-metals'_heights_beyond_those_cations_A": {"N": [-0.58, -0.58, -0.58, -0.58, -0.57, -0.57, -0.56, -0.54, -0.39]}, "contacts_from_the_film_to_the_electrode": [{"pair": "N–Ni", "per_nm2": 1.2, "shortest_and_mean_A": [2.31, 2.31]}, {"pair": "Al–Ni", "per_nm2": 16.9, "shortest_and_mean_A": [2.47, 2.65]}, {"pair": "Sc–Ni", "per_nm2": 16.9, "shortest_and_mean_A": [2.56, 3.04]}], "Bader_charge_of_the_electrode's_nearer_half_e_per_nm2": -4.57, "outermost_non-metals'_mean_Bader_charges_e": {"N": -2.19}, "mean_moment_in_the_electrode's_first_plane_muB": 0.54, "search": "PET-MAD relaxed 192 structures, and DFT tried 4. In J/m² over the chosen one they had 0.00, 0.19, 0.29, 0.29 in r²SCAN+rVV10, roughly, and 0.00, 0.28, 0.33, 0.35 on PET-MAD."}}, "r²SCAN+rVV10_structure": {"formula": "Al48N72Sc24Ni80", "cell_A": [[0.0, 9.81, 0.0], [-8.455, 4.905, 0.0], [0.328, -1.831, 30.178]], "only_these_atoms_are_printed": "those from 0.7 Å inside the outermost cations' planes to 3.7 Å outside", "atoms_x_y_z_A": "Ni -8.12 5.56 -2.63; Ni -8.06 7.96 -2.57; Ni -6.04 6.79 -2.54; Ni -6.01 9.15 -2.48; Ni -1.73 9.19 -2.42; Ni -3.89 7.94 -2.42; Ni -8.12 10.39 -2.41; Ni -8.12 12.92 -2.40; Ni -1.73 6.79 -2.40; Ni -3.89 5.61 -2.39; Ni -1.69 1.85 -2.36; Ni -1.68 4.34 -2.36; Ni -6.04 11.65 -2.30; Ni -3.84 3.13 -2.28; Ni -6.07 4.42 -2.22; Ni -3.85 10.35 -2.20; N -6.65 8.00 -0.87; N -1.01 8.00 -0.78; N -3.82 6.75 -0.71; N -0.97 1.74 -0.53; N -0.73 4.91 -0.48; N -6.58 11.61 -0.44; N -3.75 3.20 -0.37; N -6.35 4.90 -0.19; N -3.60 9.88 -0.17; Sc -8.45 14.68 -0.07; Al -8.41 8.13 -0.04; Al -5.59 6.60 -0.03; Al -2.78 8.19 -0.03; Sc -5.67 9.82 -0.02; Sc -2.82 4.98 -0.01; Al -8.40 11.49 -0.01; Al -2.74 1.71 0.09; Al -5.54 3.24 0.12; N -5.47 6.74 16.83; N -8.31 8.05 16.83; N -8.31 11.63 16.83; N -5.47 12.95 16.84; N -2.68 1.80 16.84; N -2.68 8.08 16.84; N -5.75 9.84 16.86; N -2.91 4.94 16.87; N -0.08 9.84 17.03; Sc -6.42 4.94 17.33; Sc -0.85 4.94 17.38; Sc -3.71 9.84 17.40; Al -6.51 8.20 17.42; Al -6.51 11.49 17.42; Al -0.90 8.17 17.43; Al -0.90 1.70 17.44; Al -3.68 6.58 17.44; Al -3.68 3.30 17.45; Ni -0.01 0.01 19.33; Ni -8.45 12.24 19.69; Ni -8.45 7.40 19.70; Ni -4.23 4.91 19.70; Ni -2.14 8.58 19.71; Ni -2.14 1.25 19.72; Ni -2.14 6.14 19.72; Ni -2.13 3.69 19.73; Ni -6.33 13.47 19.75; Ni -6.33 6.17 19.76; Ni -4.24 12.26 19.79; Ni -4.24 7.37 19.79; Ni -8.45 9.82 19.84; Ni -6.33 11.03 19.84; Ni -6.33 8.61 19.84; Ni -4.23 9.82 19.91"}}, "run_times": ["r²SCAN+rVV10 relaxation of the film's bulk crystal in VASP (12 atoms): 1,844 s on 32 vCPUs (AMD EPYC).", "r²SCAN+rVV10, PBEsol, LDA, RPBE, TASK band edges of the film's bulk crystal in VASP (12 atoms): 82 s on 32 vCPUs (Intel Xeon).", "HSE06 band edges of the film's bulk crystal in VASP (12 atoms): 927 s on 32 vCPUs (AMD EPYC).", "r²SCAN+rVV10 Berry phases and PBEsol optical permittivity of the film's bulk crystal in VASP (12 atoms): 672 s on 32 vCPUs (AMD EPYC).", "r²SCAN+rVV10 relaxation of an electrode's bulk crystal in VASP (4 atoms): 412 s on 16 vCPUs (AMD EPYC).", "search for an interface's structure with the learned potential PET-MAD, 2 runs (152 atoms): 621 to 734 s each on 32 vCPUs (Intel Xeon).", "first relaxation of a capacitor with the learned potential PET-MAD, 8 runs (188 to 224 atoms): 19 to 36 s each on 8 vCPUs (AMD EPYC, Intel Xeon).", "r²SCAN+rVV10 relaxation of a capacitor in VASP, with steps from PET-MAD, 8 runs (188 to 224 atoms): 9,063 to 27,259 s each on 32 vCPUs (AMD EPYC, Intel Xeon).", "r²SCAN+rVV10 single point of a capacitor in VASP, with Bader charges by critic2 (224 atoms): 12,388 s on 32 vCPUs (AMD EPYC).", "PBEsol, LDA, RPBE single points of a capacitor in VASP (224 atoms): 10,927 s on 32 vCPUs (AMD EPYC).", "PBEsol single point of a capacitor in VASP (224 atoms): 9,065 s on 32 vCPUs (AMD EPYC).", "single points of a capacitor in VASP, with no result: 8,263 s on 32 vCPUs (AMD EPYC).", "r²SCAN+rVV10 band edges and Berry phase of a crystal that repeats the film's middle in VASP (12 atoms): 75 s on 32 vCPUs (AMD EPYC)."]}